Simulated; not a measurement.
{"formula": "LaCo2SiC", "space_group": "Cmcm", "property": "magnetic ground state among collinear orders", "method": {"name": "r²SCAN", "program": "dft", "known_error": "On metals of V to Ni other than oxides and halides in our tests, it told rightly whether a magnet has a net moment or is an antiferromagnet in 82 of 96, made strong magnets' net moments 14% too large on average, and gave moments to 13 of 22 that have no magnetic order. Its competing phases and elements may have used any of our builds. Put on one zero, their energies agreed within 0.13 meV per atom in nine of ten, but about one magnetic run in fifty ended in another state."}, "notes": ["The moments are spins alone, and a site's is that within a sphere whose radius is about 0.4 of its atom's shortest bond.", "r²SCAN puts the magnetic metals Cr, Fe and Co too low in energy beside many of their compounds, so one that has been made can seem unstable, most of all where that element is among its competing phases.", "Plain r²SCAN's moments in the antiferromagnetic metals that we tested were about right where the measured ones are large, but 1 to 2 μB too high where those are about 2 μB or less. Plain r²SCAN also gives moments, small or large, to many metals that have no magnetic order."], "caution": "Some of these results are doubtful; see the notes after them.", "structure": {"cell": {"a": 3.953, "b": 10.642, "c": 6.767}, "sites": [["La", "4c", 0, 0.4418, 0.25], ["Co", "8f", 0, 0.162, 0.0579], ["Si", "4c", 0, 0.7243, 0.25], ["C", "4a", 0, 0, 0]], "relaxed_in": "r²SCAN", "starting_structure": "a calculated one from the Alexandria database"}, "values": {"magnetic_order": "antiferromagnetic", "kind_of_order_is_decided_in_this_method": false, "net_moment_μB_per_formula_unit": 0.0, "site_moments_μB": {"Co": [0.49, -0.49]}, "list_of_orders": [{"order": "the ground state's order (spins opposed in none of the Co–Co pairs at 2.60 Å, half at 2.83 Å and all at 3.52 Å)", "energy_meV_per_magnetic_atom": -3.1}, {"order": "spins opposed in all of the Co–Co pairs at 2.60 Å, none at 2.83 Å and all at 3.52 Å", "energy_meV_per_magnetic_atom": -1.9}, {"order": "spins opposed in none of the Co–Co pairs at 2.60 Å, none at 2.83 Å and all at 3.52 Å (0.3 μB on Co)", "energy_meV_per_magnetic_atom": -0.7}, {"order": "no moments", "energy_meV_per_magnetic_atom": 0}]}, "ground_state": {"method": "r²SCAN", "program": "dft", "energy_above_hull_meV_per_atom": 76}, "notes_on_the_results": {"notes": ["By their coarse meshes of k-points, the list's energies can be several meV off.", "The magnetic order is undecided, since the lowest states are too close to rank with confidence. The values are for one of them. Spins are parallel out to 2.60 Å, and opposed in half of the Co–Co pairs at 2.83 Å and in all at 3.54 Å. The spins form (110) layers 1.2 to 2.5 Å apart, two up and two down. DFT often gives a metal weak moments that the real one lacks, so this one's may not be real.", "This is the lowest state found from 15 collinear starts. The list's distances and energies, per Co, are from rougher runs with fewer k-points, on the structure relaxed from parallel spins. With the two compared states relaxed and with the full k-points, this state lies 3.7 meV per Co below the state without moments."]}}